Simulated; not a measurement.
{"formula": "KBr", "space_group": "Fm-3m", "property": "the electronic and static permittivities, Born charges and optical vibrations at Γ", "method": {"name": "the dielectric response, starting from the crystal as relaxed in r²SCAN", "program": "our DFT code", "run_in": "r²SCAN", "as_run": ["Our DFT code calculated the response to a field and the vibrations at Γ by perturbation theory in r²SCAN, for the relaxed crystal."], "by_quantity": ["birefringence: r²SCAN, of the electrons alone, at long wavelengths; in size", "refractive index: r²SCAN, of the electrons alone, at long wavelengths"], "in_general": "Perturbation theory gives the electronic permittivity and, except in most magnets, the Born charges. Where it can't take the ground state's functional, another stands in. Harmonic vibrations give the ions' part. Against measurements, r²SCAN's electronic permittivity was typically 5% off (HSE06's 2%), at worst 31% high or 66% low, and the top frequency 3%. Across 120 crystals, r²SCAN's static permittivity was typically 4% off below 20, and 21% above. Our DFT code gives the electrons' response and force constants. A repeat uses VASP. Our own scripts take slopes where runs give only forces or Berry phases, impose symmetry and sum rules, find the modes, and apply Gonze and Lee's formulas."}, "notes": ["Our DFT code calculated the response to a field and the vibrations at Γ by perturbation theory in r²SCAN, for the relaxed crystal."], "values": {"electronic_permittivity": 2.44, "static_permittivity": 4.8, "refractive_index": 1.564, "birefringence": 0, "lowest_optical_vibration_at_Γ_in_cm⁻¹": 116, "highest_vibration_at_Γ_without_the_longitudinal_shift_in_cm⁻¹": 116, "highest_vibration_at_Γ_with_the_longitudinal_shift_in_cm⁻¹": 163}, "structure": {"cell": {"a": 6.609}, "sites": [["K", "4a", 0, 0, 0], ["Br", "4b", 0.5, 0.5, 0.5]], "relaxed_in": "r²SCAN", "starting_structure": "a measured one from the Crystallography Open Database"}, "notes_on_the_results": {"notes": ["Electronic permittivity ε∞, with the ions held: 2.44. Well below the gap and above the vibrations, the mean gives a refractive index of 1.564.", "Born charges in e, as means over directions: K +1.11, Br −1.11.", "Static permittivity, with the ions free and the cell held: 4.81. The ions' part comes from the vibration at 116 cm⁻¹, whose kinetic energy is 67% K and 33% Br.", "Optical vibrations at Γ, without the longitudinal shift, in cm⁻¹: 116* (×3). Those marked * are infrared-active. With the field that a long polar wave brings, the highest frequency in any direction is 163 cm⁻¹."]}, "run_times": {"this_calculation": ["Our DFT code, r²SCAN DFPT Γ-point phonons, permittivity and Born charges with their ground state (2 atoms, 5×5×5 k-mesh, 6×6×6 k-mesh for the field's response in a reduced basis): 19 s on 4 vCPUs (Intel Xeon)."]}}